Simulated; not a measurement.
{"formula": "Ti4SiC2", "space_group": "Cmcm", "property": "relaxed structure and formation energy", "method": {"name": "r²SCAN", "program": "dft", "known_error": "On alloys and other crystals with few anions or none in our tests, it missed measured formation enthalpies by 0.05 eV per atom and volumes by 1.5% on average. Its competing phases and elements may have used any of our builds. Put on one zero, their energies agreed within 0.13 meV per atom in nine of ten, but about one magnetic run in fifty ended in another state."}, "notes": ["A learned potential took the relaxation's first steps, and DFT finished it. No distortion of lower symmetry was looked for, except any that an order of spins or orbitals brings, so the crystal may be unstable against one.", "The hull is built from a list of measured and predicted phases of these elements, in the same method. Most of those were relaxed by a learned potential and then loosely by DFT, which in a few left the potential's cell as it was.", "In our tests the cohesive energies of 22 transition metals missed by 0.4 eV per atom on average, and a compound carries its elements' errors in proportion.", "The states at the Fermi level are averaged over about 0.1 eV.", "A label such as Ti1 counts that element's sites, in the structure's order.", "The formation energy is relative to ω-Ti (lower in r²SCAN than its usual form), diamond Si and graphite.", "Our list of phases has no other structure of this formula, so none was compared."], "values": {"formation_energy_eV_per_atom": -0.878, "energy_above_hull_meV_per_atom": 47, "cohesive_energy_eV_per_atom": 6.4, "band_gap_eV": 0.0, "states_at_fermi_level_per_eV_per_atom": 0.43, "unenhanced_sommerfeld_coefficient_mJ_per_K2_per_mol_of_atoms": 1.01, "density_g_per_cm3": 4.55, "volume_Å3_per_atom": 12.7, "magnetic_order": "none", "dimensions_of_bonding": 3, "is_polar": false, "nearest_neighbours_Å": {"Ti–C": 2.11, "Ti–Si": 2.52}, "neighbours": {"Ti1": "4 C at 2.21 Å, 2 Si at 2.95 Å and 12 Ti at 2.96 to 3.25 Å", "Ti2": "2 C at 2.14 Å (149° apart), 2 Si at 2.52 Å and 10 Ti (4 at 2.91, 2 at 3.14 and 4 at 3.25 Å) [1 more Si at 3.22 Å]", "Ti3": "3 C at 2.11 Å, 2 Si at 2.59 Å and 10 Ti at 2.81 to 3.15 Å", "Si": "8 Ti (2 at 2.52, 4 at 2.59 and 2 at 2.95 Å)", "C": "6 Ti (3 at 2.11, 1 at 2.14 and 2 at 2.21 Å) [CTi₆ octahedron, angles 83 to 97°]"}, "shortest_distances_of_other_pairs_Å": {"Si–Si": 3.14}, "lowest_mixture_of_other_formulas": [{"formula": "Ti6C5", "space_group": "C2/m", "share_of_atoms": 0.524, "formation_energy_eV_per_atom": -0.984, "structure_is_from": "Alexandria"}, {"formula": "Ti15Si9C", "space_group": "P6_3mc", "share_of_atoms": 0.298, "formation_energy_eV_per_atom": -0.85, "structure_is_by_analogy": true}, {"formula": "Ti3SiC", "space_group": "Pnma", "share_of_atoms": 0.179, "formation_energy_eV_per_atom": -0.875, "structure_is_by_analogy": true}], "energy_above_that_mixture_meV_per_atom": 47}, "structure": {"cell": {"a": 3.14, "b": 10.388, "c": 10.898}, "sites": [["Ti", "4a", 0, 0, 0], ["Ti", "4c", 0, 0.4197, 0.25], ["Ti", "8f", 0, 0.2623, 0.6062], ["Si", "4c", 0, 0.1097, 0.25], ["C", "8f", 0, 0.365, 0.0606]], "relaxed_in": "r²SCAN", "before_relaxation": {"source": "a calculated one from the Alexandria database", "space_group": "Cmcm", "cell": {"a": 3.149, "b": 10.399, "c": 10.942}, "sites": [["Ti", "4a", 0, 0, 0], ["Ti", "4c", 0, 0.4193, 0.25], ["Ti", "8f", 0, 0.2624, 0.6058], ["Si", "4c", 0, 0.1105, 0.25], ["C", "8f", 0, 0.3653, 0.0607]]}}, "notes_on_the_results": {"notes": ["Through its 4 C, Ti1 shares edges with 4 Ti, and corners with 12 Ti (Ti–C–Ti 94 to 176°). Through its 2 C, Ti2 shares corners with 10 Ti (Ti–C–Ti 87 to 165°). Through its 3 C, Ti3 shares edges with 3 Ti, and corners with 9 Ti (Ti–C–Ti 87 to 176°). That count leaves out Si.", "The relaxed crystal is itself among the listed phases, one from Alexandria.", "No lower state came from starting with parallel spins."]}, "run_times": {"relaxation_and_ground_state": ["The learned potential PET-MAD, first guess at the structure, which DFT may not use (14 atoms): 12 s on 4 vCPUs (AMD EPYC).", "r²SCAN single point, 4 runs (14 atoms): from 12 s (192 k-points, light settings) to 25 s (192 k-points, spin-polarised, light settings) on 4 vCPUs (AMD EPYC), summing to 70 s.", "r²SCAN single point (14 atoms, 576 k-points): 10 s on 16 vCPUs (AMD EPYC).", "r²SCAN relaxation (14 atoms, 240 k-points, 6 steps): 13 s on 16 vCPUs (AMD EPYC).", "r²SCAN single point with band energies (14 atoms, 324 k-points, bands at 240 k-points): 13 s on 16 vCPUs (AMD EPYC).", "Together these used 15 vCPU-minutes."]}}